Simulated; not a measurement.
{"formula": "Ag4CoF7", "space_group": "P-1", "property": "effective masses", "method": {"name": "r²SCAN+U without spin–orbit coupling or phonons, as the bare bands' conductivity masses, averaged over each edge's carriers at 300 K", "program": "The DFT code and BoltzTraP2 26.3.1", "known_error": "We have no test on magnets or on bands as narrow as its electrons' and holes', whose masses depend strongly on the functional and the U, and whose real carriers often hop as small polarons."}, "notes": ["A carrier's mass is the harmonic mean over directions.", "The distance to the next band is the least at one k-point, among the states within 0.1 eV of the edge.", "The moments are held in their order, which a real crystal may have lost at 300 K. Another order, even of nearly the same energy, can halve or double a heavy mass.", "Values are capped at 50 mₑ. A heavier mass is only rough, and the interpolation's noise can make it far too light.", "These masses can depend strongly on the U, and with the same U two codes differed by a quarter in one of our tests. Real carriers in such a crystal may hop as small polarons, which are left out.", "The remaining notes are on the crystal's structure and ground state.", "In our tests on five chlorides and bromides, the gap in r²SCAN with a U was up to 1.5 eV too narrow. We have tested no fluoride, whose gap may be several eV too narrow.", "r²SCAN+U can choose the wrong magnetic order, or give one to a crystal that really has none."], "caution": "Some of these results are doubtful; see the notes after them.", "structure": {"cell": {"a": 3.981, "b": 5.311, "c": 8.082, "alpha": 79.2, "beta": 81.53, "gamma": 89.22}, "sites": [["Ag", "2i", 0.2518, 0.811, 0.3981], ["Ag", "2i", 0.4609, 0.4211, 0.184], ["Co", "1a", 0, 0, 0], ["F", "1d", 0.5, 0, 0], ["F", "2i", 0.0294, 0.3376, 0.8629], ["F", "2i", 0.06, 0.8749, 0.7966], ["F", "2i", 0.2948, 0.2732, 0.4725]], "relaxed_in": "r²SCAN+U (U = 2.3 eV on Co)", "starting_structure": "a calculated one from the Alexandria database"}, "values": {"electron_mass_mₑ": 30, "electron_masses_by_direction_mₑ": {"at 7° from b": 21, "at 23° from the normal to the bc plane": 31, "at 6° from [101]": "over 50"}, "electron_density_of_states_mass_mₑ": 15, "effective_density_of_conduction_states_at_300_K_per_cm3": 1.4e+21, "distance_to_the_next_conduction_band_of_its_spin_eV": 0.29, "hole_mass_mₑ": 5.0, "hole_masses_by_direction_mₑ": {"at 5° from a": 2.7, "at 12° from b": 8.2, "at 12° from the normal to the ab plane": 9.9}, "hole_density_of_states_mass_mₑ": 9.1, "effective_density_of_valence_states_at_300_K_per_cm3": 6.9e+20, "distance_to_the_next_valence_band_of_its_spin_eV": 0.0}, "ground_state": {"method": "r²SCAN+U", "program": "dft", "energy_above_hull_meV_per_atom": 35, "magnetic_order": "antiferromagnetic"}, "notes_on_the_results": {"notes": ["Electrons: 21.1 mₑ at 7° from b, 31.0 at 23° from the normal to the bc plane and 51 at 6° from [101], with a harmonic mean of 30.2. Their density-of-states mass, with all bands and valleys, is 14.6 mₑ. At the edge's own wavevector, the next band of its spin lies 0.32 eV higher. Among the states within 0.1 eV of the edge, that vertical distance falls to about 0.29 eV.", "The gap of these bands, 0.35 eV, is well under HSE06's, 1.65, but HSE06 can overstate the gaps of such compounds, so either may be the nearer.", "The real crystal may be a metal, without these band edges.", "The magnetic cell is twice as large as the crystal's primitive cell. That folds the bands, so the next band can be the same one, brought from another wavevector.", "The remaining notes are on the crystal's structure and ground state.", "The crystal's relaxation began in space group C2/m with 12 atoms in the primitive cell, and didn't keep that symmetry."]}, "run_times": {"this_property": ["r²SCAN+U single point with band energies, 8 runs (24 atoms, 128 k-points, spin-polarised): from 28 s (bands at 1 k-point) to 98 s (bands at 273 k-points) on 16 vCPUs (AMD EPYC), summing to 8.7 min.", "BoltzTraP2, band interpolation and Boltzmann transport (24 atoms, 18 bands, 614 irreducible k-points): 13 s on 4 vCPUs (AMD EPYC).", "Together these used 2.3 vCPU-hours."]}}